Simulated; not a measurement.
{"formula": "CdSe", "space_group": "F-43m", "property": "point defect", "of": {"defect": "Li on Cd's site"}, "method": {"name": "HSE06 supercell at one k-point, with the atoms held where r²SCAN+rVV10 left them after a search in PBEsol, and corrected for its size", "program": "VASP 6.6.1, with our DFT code for the band gap and the permittivities, and pydefect 0.10.1 for the correction", "known_error": "Only two deep acceptors' levels were checked, which were 0.06 and 0.13 eV deeper than measured."}, "notes": ["Charges from +1 to −1 were calculated, in a supercell of 54 atoms whose images lie 12.9 Å apart. There, at one mean-value k-point, away from Γ, VASP relaxed eight defect structures with PBEsol, and then, with r²SCAN+rVV10, the best at each charge that the defect held. A relaxation stops, often at its first step in the second functional, once it is predicted to gain under 4 meV more in the first or 8 meV in the second, and that gain is counted. One that runs out of steps may have up to 50 meV left. The size correction (after Kumagai and Oba) uses a static permittivity of 9.9.", "This Li has no valence electron left to give once the defect's charge is −1, so at +1 the further holes are on the host's atoms, some of which may have formed a new bond. Only the nearest neighbours are listed, so longer bonds may be left out."], "caution": "Some of these results are doubtful; see the notes after them.", "structure": {"cell": {"a": 6.101}, "sites": [["Cd", "4a", 0, 0, 0], ["Se", "4c", 0.25, 0.25, 0.25]], "relaxed_in": "r²SCAN+rVV10", "starting_structure": "a calculated one from the Materials Project"}, "values": {"host_band_gap_eV": 1.52, "stable_charges": [1, -1], "further_charges_may_be_stable": true, "transition_levels": [{"charges": "+1/-1", "above_valence_band_eV": 0.14, "below_conduction_band_eV": 1.39}]}, "ground_state": {"method": "r²SCAN+rVV10", "program": "our DFT code", "energy_above_hull_meV_per_atom": 0, "magnetic_order": "none"}, "notes_on_the_results": {"notes": ["VASP then ran HSE06 on three of the defect's structures and on the perfect cell, with the atoms held. Those are the states that were stable in r²SCAN or might become so, and the hybrid hasn't tested any other charge. The valence-band top is the perfect cell's highest level, moved by r²SCAN's step from its k-point to the true top, and the gap of 1.5 eV is HSE06's by our DFT code.", "As the Fermi level rises through the gap, the defect's charge goes from +1 to −1. (+1/−1) lies 0.14 eV above the valence-band top and 1.39 eV below the conduction-band bottom. It takes more than one electron at once, but there the charge 0 lies 0.04 eV higher by a hydrogen-like estimate, so near that a negative U isn't shown.", "Counting from the valence-band top, the study from r²SCAN+rVV10's energies, in the same gap, has (0/−1) shallow, about 0.097 eV from the valence-band top by a hydrogen-like model.", "At a charge of −1, it has 4 Se at 2.52 to 2.55 Å, where Cd had 4 Se at 2.64 Å. At a charge of +1, it has 4 Se at 2.43 to 2.58 Å, where Cd had 4 Se at 2.64 Å, and lies 0.6 Å off the site, and 2 Se atoms have moved 1.0 Å off their sites.", "In HSE06 some of the charge is in a band at a charge of 0, so that state is left out.", "These further numbers aren't settled. A state at a charge of 0 isn't counted, since some of the charge is in a band. If it is counted, then by HSE06's own states, at +1, 0 and −1, (+1/0) lies 0.08 eV above the valence-band top, and (0/−1) lies 0.19 eV above the valence-band top. The energy of so spread a hole depends on the cell. At its one k-point, the perfect crystal's highest filled level lies 0.08 eV below the valence-band top, and the hole gains up to 0.09 eV by exchange with itself.", "A charge of 0 came out stable in r²SCAN, and here its energy is only an estimate, so the level that skips it may be false.", "The remaining notes are on the crystal's structure and ground state.", "At its size, the gap in r²SCAN+rVV10 is typically 20 to 40% too narrow, by our tests, and can be under half the real one."]}, "run_times": {"this_property": ["Our DFT code, r²SCAN single point, 2 runs (2 atoms): 3 s (6×6×6 k-mesh) and 4 s (9×9×9 k-mesh) on 4 vCPUs (Intel Xeon).", "Our DFT code, r²SCAN single point with band energies, 3 runs (2 atoms): from 3 s (6×6×6 k-mesh, bands at 2 k-points) to 4 s (7×7×7 k-mesh, bands at 4 k-points) on 4 vCPUs, summing to 11 s.", "Our DFT code, HSE06 single point with band energies (2 atoms, 7×7×7 k-mesh, bands at 1 k-point): 12 s on 16 vCPUs (AMD EPYC).", "Our DFT code, r²SCAN DFPT Γ-point phonons, permittivity and Born charges with their ground state (2 atoms, 7×7×7 k-mesh, 10×10×10 k-mesh for the density and further k-points of its own for the field's response): 19 s on 4 vCPUs (AMD EPYC).", "pydefect, finite-size charge corrections, 12 runs: 1 to 3 s each on 4 vCPUs, summing to 29 s.", "Its runs, timed or not, include those on the perfect crystal, and the semilocal search for the defect's structures."]}}